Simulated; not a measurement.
{"formula": "Sc3CoAl3Ge2", "space_group": "P-62m", "property": "plasma frequency and Fermi velocity", "method": {"name": "r²SCAN", "program": "The DFT code and BoltzTraP2 26.3.1", "known_error": "In our tests on 28 metals, its plasma frequencies missed the measured ones by 13% in the median and were mostly too high, most of all in the magnets Fe and FeSn, at 1.7 and 2.6 times the measured."}, "notes": ["BoltzTraP2 interpolated the bands from 126 irreducible k-points. The sums over the Fermi surface are at 300 K, without spin–orbit coupling. The plasma frequency is Drude's, unscreened. All electrons are taken to have one mean free path λ, which isn't calculated. Correlations that make electrons heavier are left out."], "structure": {"cell": {"a": 6.627, "c": 3.97}, "sites": [["Sc", "3f", 0.4016, 0, 0], ["Co", "1a", 0, 0, 0], ["Al", "3g", 0.7681, 0, 0.5], ["Ge", "2d", "1/3", "2/3", 0.5]], "relaxed_in": "r²SCAN", "starting_structure": "a calculated one from the Open Quantum Materials Database"}, "values": {"plasma_frequency_eV": 2.82, "rms_fermi_velocity_1e5_m_per_s": 4.18, "resistivity_times_mean_free_path_1e-16_ohm_m2": 26.8, "lowest_plasma_frequency_eV": 2.69, "highest_plasma_frequency_eV": 3.07, "resistivity_times_mean_free_path_along_best_axis_1e-16_ohm_m2": 21.5, "resistivity_times_mean_free_path_along_worst_axis_1e-16_ohm_m2": 30.6}, "ground_state": {"method": "r²SCAN", "program": "dft", "energy_above_hull_meV_per_atom": 0, "magnetic_order": "none"}, "notes_on_the_results": {"notes": ["The plasma frequency is 2.69 eV in the ab plane and 3.07 along c, with a root mean square of 2.82. On their own k-mesh, these sums have 0.29 states per eV and atom at the Fermi level.", "The resistivity times λ is 30.6 × 10⁻¹⁶ Ω m² in the ab plane and 21.5 along c, with a harmonic mean of 26.8."]}, "run_times": {"this_property": ["r²SCAN single point with band energies, 2 runs (9 atoms, 360 k-points): 17 s (bands at 56 k-points) and 22 s (bands at 126 k-points) on 4 vCPUs (AMD EPYC).", "r²SCAN single point with band energies (9 atoms, 360 k-points, bands at 320 k-points): 12 s on 16 vCPUs (AMD EPYC).", "BoltzTraP2, band interpolation and Boltzmann transport, 2 runs (9 atoms, 6 bands): 3 s (56 irreducible k-points) and 4 s (126 irreducible k-points) on 4 vCPUs (AMD EPYC).", "Together these used 6.3 vCPU-minutes."]}}